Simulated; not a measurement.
{"formula": "LaMg2NbN4", "space_group": "Pmn2_1", "property": "point defect", "of": {"defect": "La vacancy"}, "method": {"name": "r²SCAN supercell at one k-point, searched from several starting structures in PBEsol, corrected for its size, and set against HSE06's band edges", "program": "VASP 6.6.1, with our DFT code for the band edges and the permittivity, and pydefect 0.10.1 for the correction", "known_error": "This sort of defect wasn't checked systematically, but donors' levels deeper than 0.1 eV were 0.4 eV from measured ones on average, and anion vacancies' 0.6 eV, and localised holes were up to 0.8 eV too deep; formation energies were 0.5 eV off for Schottky and Frenkel pairs, nearly all in halides, and a like calculation of neutral oxygen vacancies was 0.8 eV off."}, "notes": ["Charges from +3 to −3 were calculated, in a supercell of 64 atoms whose images lie 10.9 Å apart. There, at one mean-value k-point, away from Γ, VASP relaxed 24 defect structures with PBEsol, and then, with r²SCAN, the best at each charge that the defect held. A relaxation stops, often at its first step in the second functional, once it is predicted to gain under 4 meV more in the first or 8 meV in the second, and that gain is counted. One that runs out of steps may have up to 50 meV left. The size correction (after Kumagai and Oba) uses a static permittivity of 11.6 to 15.5 by axis.", "At a charge of −1 or above, the vacancy's holes can bond the anions around it in many ways. So further starting structures brought those anions together, or moved one towards the empty site. The most promising new structures, if any, were also relaxed in r²SCAN, and count where it finds them clearly lower. A still lower one isn't ruled out. Much of the conduction-band bottom lies on La, whose 4f levels r²SCAN misplaces, so the defect's levels are less sure than usual.", "N₂ is taken as no richer than at 1000 K and 1 bar, and all else is at 0 K.", "The remaining notes are on the crystal's structure and ground state.", "The gap in r²SCAN is typically 20 to 30% too narrow, by our tests."], "caution": "Some of these results are doubtful; see the notes after them.", "structure": {"cell": {"a": 7.4, "b": 5.938, "c": 5.465}, "sites": [["La", "2a", 0, 0.1776, 0], ["Mg", "4b", 0.2493, 0.3316, 0.4846], ["Nb", "2a", 0, 0.8056, 0.4797], ["N", "2a", 0, 0.1352, 0.5322], ["N", "2a", 0, 0.786, 0.1245], ["N", "4b", 0.2162, 0.6608, 0.6055]], "relaxed_in": "r²SCAN", "starting_structure": "a calculated one from the Alexandria database"}, "values": {"host_band_gap_eV": 3.5, "stable_charges": [0, -1, -2, -3], "further_charges_may_be_stable": true, "transition_levels": [{"charges": "0/-1", "above_valence_band_eV": null, "below_conduction_band_eV": null}, {"charges": "-1/-2", "above_valence_band_eV": null, "below_conduction_band_eV": null}, {"charges": "-2/-3", "above_valence_band_eV": 1.39, "below_conduction_band_eV": 2.12, "kind": "hole localised at the defect"}], "formation_energy_with_fermi_level_at_valence_band_top_eV": {"0": null, "-1": 8.89, "-2": 9.48, "-3": 10.87}, "formation_energy_with_fermi_level_in_mid_gap_eV": 5.61, "growth_for_these_energies": {"favours_the_defect": "most", "chemical_potentials_from_elements_at_0_K_eV": {"La": -2.03}, "in_equilibrium_with": ["the phases into which the crystal would decompose, in its place", "N₂ gas at 1000 K and 1 bar", "solid LaN from our own calculations"]}, "opposite_growth": {"chemical_potentials_from_elements_at_0_K_eV": {"La": -1.06}, "in_equilibrium_with": ["the phases into which the crystal would decompose, in its place", "solid LaN from our own calculations", "solid Mg₂NbN₃ from the Materials Project", "solid Mg₃N₂ from the Materials Project", "solid MgNb₂N₃ from our own calculations"], "adds_to_formation_energy_eV": 0.97}, "unpaired_electrons": {"-1": 0, "-2": 1, "-3": 0}, "capture_of_a_carrier": {"charge_before": -2, "captures": "electron", "zero_phonon_line_eV": 2.12, "relaxation_energy_eV": 0.49, "mean_phonon_energy_meV": 64, "huang_rhys_factor": 7.7, "classical_barrier_to_nonradiative_capture_eV": 1.34, "emission_peak_if_radiative_eV": 1.63, "emission_width_at_300_K_eV": 0.45}}, "ground_state": {"method": "r²SCAN", "program": "our DFT code", "energy_above_hull_meV_per_atom": 10, "magnetic_order": "none"}, "notes_on_the_results": {"notes": ["Aligned by the mean electrostatic potential, HSE06's valence-band top lies 0.52 eV below r²SCAN's, and its conduction-band bottom 0.13 eV above r²SCAN's, whose gap is 2.85 eV with the supercell's settings. Unless it is said below, a deep level stays put while those edges move, so its depth changes by that edge's shift.", "The level (0/−1) isn't settled: at a charge of 0, its hole might trap itself in so polar a crystal, and no distortion that would trap it was calculated. The level (−1/−2) isn't settled, since if the localised hole comes out too deep, it comes out too near the valence band. The crossing (−1/−3) doesn't depend on that, and lies 0.99 eV above the valence-band top. At the level (−2/−3) the hole is localised on a pair of N that were 3.31 Å apart. Its energy is taken from the orbital that it empties, in the distorted cell with that orbital filled, since r²SCAN would spread it out, and moves with the valence-band top from r²SCAN to HSE06. It isn't known whether the defect can turn positive.", "At a charge of −3, its 4 nearest N (at first 2.38 to 2.57 Å away) move by 0.1 to 0.4 Å outwards. At a charge of −1, one Mg atom nearby moves 2.0 Å towards the site, and then has 4 N at 2.19 to 2.43 Å, and two N have formed a bond of 1.48 Å. At a charge of −2 the defect has the localised hole. It is shared by two N, which close from 3.31 to 3.18 Å and hold 50% and 20% of its orbital.", "These energies put the crystal 10 meV per atom above its competing phases of other formulas, which is within the functional's error, so it is taken as level with them, which narrows the chemical potentials' range or fixes them.", "At a charge of −2 the defect can capture an electron from the conduction-band bottom, which frees 2.12 eV. The atoms then move, by 2.6 amu^½ Å in mass-weighted distance, and give 0.49 eV to phonons, so the emission peaks at 1.63 eV. Of that relaxation, 0.18 eV is the correction for the cell's size, mostly for the ions' polarisation beyond it. The motion and its forces are only those within the cell. By the forces that set off that motion, the phonons' mean energy is 64 meV, and so the Huang–Rhys factor is 7.7. That makes the band 0.42 eV wide at half its height in the cold, and 0.45 eV at 300 K. The two states' parabolas cross 1.3 eV up, which is the classical barrier to capture without light. Any error in HSE06's gap passes into these energies. Stiff modes rule the phonons' mean energy, so the Huang–Rhys factor is a lower bound. In our tests in GaN, this method's emission peaks were 0.15 to 0.9 eV too low.", "These further numbers aren't settled. States at a charge of +3, +2 and 0 aren't counted, since this method can't put a further, loosely held hole on the same footing as the trapped first one. If they are counted, then by r²SCAN's own states, at +3, +2, +1, 0, −1, −2 and −3, without the trapped one, (+3/+2) lies 0.52 eV above the valence-band top, (+2/0) lies 0.84 eV above the valence-band top, (0/−3) lies 1.17 eV above the valence-band top and the metastable (0/−1) lies 1.55 eV above the valence-band top.", "With the Fermi level at the valence-band top, Mg on La's site and a distant vacancy of Mg together cost 4.1 eV less, so there this vacancy may turn into such a pair.", "These numbers aren't settled, and are only for information. With the Fermi level at the valence-band top, the formation energy came out at 8.77 eV or less at a charge of 0. A bound isn't a run's energy, but that of the next charge with a weakly bound carrier added. Counted from the valence-band top, the runs put the level (−1/−2) at 0.59 eV.", "The size correction reaches 2.6 eV, so the energy at a charge of −3 is less sure. Only the nearest neighbours are listed, so longer bonds may be left out. HSE06 often makes so wide a gap too narrow, by a few tenths of an eV or, in the widest, by over 2 eV, so levels may lie further from one edge or both than is given, and one just inside the true gap may be missed. The edges' error also passes into the formation energies of charged states, and of those with a shallow or localised carrier."]}, "run_times": {"this_property": ["Our DFT code, r²SCAN single point (16 atoms, 36 k-points): 10 s on 4 vCPUs (AMD EPYC).", "Our DFT code, HSE06 single point with band energies (16 atoms, 54 k-points, bands at 2 k-points): 1.7 min on 16 vCPUs (Intel Xeon).", "Our DFT code, r²SCAN single point with band energies (16 atoms, 72 k-points, bands at 4 k-points): 28 s on 4 vCPUs (Intel Xeon).", "Our DFT code, r²SCAN DFPT Γ-point phonons, permittivity and Born charges with their ground state (16 atoms, 36 k-points, further k-points of its own for the field's response): 41 s on 16 vCPUs (Intel Xeon).", "pydefect, finite-size charge corrections, 37 runs: 2 to 4 s each on 4 vCPUs, summing to 85 s.", "Its runs, timed or not, include those on the perfect crystal, and any on an element, but not those behind its hull of competing phases."]}}